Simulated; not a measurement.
{"formula": "Li2BaGeSeS3", "space_group": "Cm", "property": "effective masses", "method": {"name": "r²SCAN without spin–orbit coupling or phonons, as the bare bands' conductivity masses, averaged over each edge's carriers at 300 K", "program": "The DFT code and BoltzTraP2 26.3.1", "known_error": "In our tests against HSE06 with spin–orbit coupling, r²SCAN's mean masses were 8% off for the electrons of 12 semiconductors and 13% off for the holes of nine, which were mostly too light."}, "notes": ["A carrier's mass is the harmonic mean over directions.", "The distance to the next band is the least at one k-point, among the states within 0.1 eV of the edge.", "Coordinates of k are in the reciprocal axes of the conventional cell.", "The remaining notes are on the crystal's structure and ground state.", "The gap in r²SCAN is typically 20 to 30% too narrow, by our tests."], "structure": {"cell": {"a": 8.225, "b": 9.451, "c": 6.297, "beta": 130.05}, "sites": [["Li", "4b", 0, 0.2416, 0], ["Ba", "2a", 0.4967, 0, 0.5089], ["Ge", "2a", 0.9794, 0, 0.4854], ["Se", "2a", 0.3403, 0, 0.8867], ["S", "2a", 0.9565, 0, 0.1139], ["S", "4b", 0.3264, 0.3085, 0.492]], "relaxed_in": "r²SCAN", "starting_structure": "a calculated one from the Open Quantum Materials Database"}, "values": {"electron_mass_mₑ": 0.46, "electron_masses_by_direction_mₑ": {"along a": 0.39, "along b": 0.49, "normal to the ab plane": 0.5}, "electron_density_of_states_mass_mₑ": 0.45, "effective_density_of_conduction_states_at_300_K_per_cm3": 7.5e+18, "conduction_bottom_at": "zone-boundary point k = (1, 0, −0.5)", "distance_to_the_next_conduction_band_eV": 2.09, "hole_mass_mₑ": 1.0, "hole_masses_by_direction_mₑ": {"at 12° from [101]": 0.75, "along b": 1.0, "at 7° from [10−1]": 1.9}, "hole_density_of_states_mass_mₑ": 1.0, "effective_density_of_valence_states_at_300_K_per_cm3": 2.7e+19, "valence_top_at": "zone-boundary point k = (1, 0, −0.5)", "distance_to_the_next_valence_band_eV": 0.34}, "ground_state": {"method": "r²SCAN", "program": "dft", "energy_above_hull_meV_per_atom": 4, "magnetic_order": "none"}, "run_times": {"this_property": ["r²SCAN single point with band energies, 2 runs (8 atoms, 60 k-points): 9 s (bands at 34 k-points) and 38 s (bands at 88 k-points) on 4 vCPUs (Intel Xeon).", "r²SCAN single point with band energies, 4 runs (8 atoms, 60 k-points): from 12 s to 20 s (both of those: bands at 320 k-points) on 16 vCPUs (Intel Xeon), summing to 70 s.", "BoltzTraP2, band interpolation and Boltzmann transport (8 atoms, 4 bands, 518 irreducible k-points): 33 s on 4 vCPUs (AMD EPYC).", "Together these used 24 vCPU-minutes."]}}